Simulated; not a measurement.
{"formula": "Ba5La", "space_group": "Cm", "property": "Bader charges", "method": {"name": "r²SCAN, with Bader's analysis of the density", "program": "our DFT code", "known_error": "In our tests on over 100 crystals, our DFT code's and VASP's mean charges of an element differed by 0.01 e in the median, and by about 0.3 e at most, in perchlorates, where our DFT code's match a calculation with all the electrons."}, "notes": ["Sites are numbered by element in the order of the structure's list, and are given only where an element's atoms differ by 0.05 e or more.", "A Bader charge is not an oxidation state: in a salt it's usually smaller, and in an alloy it also counts how the atoms share the space.", "Our own script averages the atoms' charges, and gives any maximum of the density on a bond between two like atoms of a non-metal or metalloid to those atoms.", "Electrons between the atoms, as in an electride, count as an atom's unless the density has a maximum there."], "caution": "The crystal's structure or ground state is in some doubt; see the notes after the results.", "structure": {"cell": {"a": 16.098, "b": 4.519, "c": 10.286, "beta": 105.15}, "sites": [["Ba", "2a", 0, 0, 0], ["Ba", "2a", 0.0386, 0, 0.5981], ["Ba", "2a", 0.3181, 0, 0.6898], ["Ba", "2a", 0.3629, 0, 0.2402], ["Ba", "2a", 0.6622, 0, 0.3334], ["La", "2a", 0.7009, 0, 0.9326]], "relaxed_in": "r²SCAN", "starting_structure": "a calculated one from the Alexandria database"}, "values": {"mean_charges_e": {"Ba": 0.27, "La": -1.36}, "charges_of_unlike_sites_e": {"Ba1": 0.27, "Ba2": 0.32, "Ba3": 0.34, "Ba4": 0.35, "Ba5": 0.07}, "mean_basin_volumes_Å3": {"Ba": 55.5, "La": 83.8}}, "ground_state": {"method": "r²SCAN", "program": "our DFT code", "energy_above_hull_meV_per_atom": 44, "magnetic_order": "ferromagnetic"}, "notes_on_the_results": {"notes": ["The remaining notes are on the crystal's structure and ground state.", "DFT often gives a metal weak moments that the real one lacks, so this one's may not be real."]}, "run_times": {"this_property": ["Our DFT code, r²SCAN single point with Bader charges (6 atoms, 288 k-points, spin-polarised): 12 min on 16 vCPUs (Intel Xeon)."]}}